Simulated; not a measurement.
{"material": "LaZn on AlGaN₂(0001)", "family": "contacts to nitride semiconductors", "design": {"semiconductor": "AlGaN2", "face": "(0001)", "contact": "LaZn"}, "name": "LaZn on AlGaN₂(0001)", "semiconductor": "AlGaN2", "semiconductor_face": "(0001)", "contact": "LaZn", "contact_structure": "relaxed from COD 9008827", "contact_space_group": "Pm-3m", "spin": "none, so any magnetic order is left out", "terminating_element": null, "segregated_element": null, "method": "Periodic cells of alternating semiconductor and contact, each with two interfaces and its own orientation of the contact, which takes the strain. The learned potential PET-MAD chose each cell's endings and arrangement. Our DFT code then relaxed all but the semiconductor's middle in r²SCAN (PAW, 480 eV). A barrier joins r²SCAN's Fermi level to the bulk's HSE06 band edges through the electrostatic potential in that middle, with spin–orbit coupling in the valence edge. It is the named face's, and the interface energy is the mean of that face's and the opposite one's. The interface energy is against the bulk semiconductor and the strained contact, whose strain energy is the learned potential's, at the chemical potentials given, which are in the middle of any range that is left free, and against the pure element for any added atoms. That with no reservoir has each cell at the potentials that favour it least, of those that the two crystals allow with the difference between the two mixed elements held as given. A relaxation has settled once its forces are under 0.12 eV/Å and the next step promises under 0.03 eV, or once they are under 0.35 eV/Å and two steps have gained under 0.03 eV.", "check_against_measurements": {"summary": "This method failed its comparison with measurements on such contacts. Against published electron barriers of 13 contacts on GaN and AlN, it was 1.16 eV off (root mean square), though studies of n-type and p-type layers differ by more than that among themselves. Within one study, the difference between two contacts was 1.00 eV off, which is worse than the 0.42 eV of predicting none. AlGaN₂, BN, most compounds and interface energies are unchecked. That comparison came before the search was made to favour stoichiometric faces, and a rerun of most of its cases was still worse than predicting none. The calculated gaps of GaN and AlN are 3.15 and 5.61 eV, against a measured 3.43 (Liu et al., MRS Proceedings) and 6.02 (Physical Review B 82, 075208, 2010). So these values are this method's, and aren't known to be a real contact's.", "properties": {}}, "notes": ["with one cell, the barrier is that of the arrangement found, and another search could give a different one", "across this face the ordered alloy is a stack of pure planes, and each face is tried with only three of its four endings, so which parent compound's layer the contact meets, and a surplus of up to a plane, needn't be a preference", "on this polar face the barrier is rough, as the potential's slope in the semiconductor's middle is followed in a straight line to the face", "every interface is clean and at 0 K; the search lets the outer 3 to 4 Å of each crystal mix, which for a reactive metal can take up most or all of the contact, as that may be only 11 Å thick", "the search is short and can miss the lowest arrangement, and the barriers have no image lowering or band bending", "the k-mesh is shifted to leave out the zone's centre, so states at a band's very edge aren't sampled; a negative barrier means that the Fermi level lies in the band, and its size is rough", "VASP supplied the band edges' small steps from the k-mesh to the true extrema, and the spin–orbit shift", "the two mixed elements' chemical potentials differ as the energies of formation of AlN and GaN do, or as nearly as the contact allows", "in choosing the cells, any more or less N than a stoichiometric face has was priced at whichever end of the semiconductor's range of chemical potentials favours it least", "AlGaN₂ is an ordered crystal, which stands for the alloy with equal parts", "the search could add or remove outer atoms, so the element that meets the contact needn't be the one that usually ends this face"], "electron_barrier_eV": 0.58, "hole_barrier_eV": 3.6, "hse06_band_gap_eV": 4.18, "interface_energy_J_per_m2": 0.23, "interface_energy_with_no_reservoir_J_per_m2": 0.78, "values_are": "means over the cells", "cells_without_a_result": 0, "barrier_standard_error_eV": 0.27, "barrier_standard_error_is": "from the 0.27 eV by which such a contact's cells usually scatter", "chemical_potentials_against_the_elements_eV": {"Al": -2.6, "Ga": -0.65, "N": -0.65, "La": -0.34, "Zn": -0.34}, "cells": [{"contact_face": "(100)", "contact_strains_percent": [2.7, -1.2], "area_angstrom2": 42.8, "formula": "Al20Ga20La12N43Zn9", "electron_barrier_eV": 0.58, "hole_barrier_eV": 3.6, "interface_energy_J_per_m2": 0.23, "rough_electron_barrier_at_the_opposite_face_eV": 1.4, "k_mesh": [6, 4, 1], "largest_force_eV_per_angstrom": 0.089, "relaxation_settled": true, "thickest_mixed_layer_angstrom": 0.0, "contact_atoms": 21, "contact_atoms_over_3.6_angstrom_from_the_semiconductors": 12, "structure_from_the_learned_potential": {"lattice_angstrom": [[0.0, 5.448, 0.0], [-7.864, -2.724, 0.0], [-3.12, 1.203, 34.683]], "species": ["Zn", "Zn", "Zn", "La", "La", "La", "N", "N", "N", "N", "N", "Ga", "Ga", "Ga", "Ga", "Ga", "N", "N", "N", "N", "N", "Al", "Al", "Al", "Al", "Al", "N", "N", "N", "N", "N", "Ga", "Ga", "Ga", "Ga", "Ga", "N", "N", "N", "N", "N", "Al", "Al", "Al", "Al", "Al", "N", "N", "N", "N", "N", "Ga", "Ga", "Ga", "Ga", "Ga", "N", "N", "N", "N", "N", "Al", "Al", "Al", "Al", "Al", "N", "N", "N", "N", "N", "Ga", "Ga", "Ga", "Ga", "Ga", "Al", "Al", "N", "N", "N", "N", "Al", "Al", "N", "Al", "N", "N", "La", "La", "N", "La", "Zn", "Zn", "Zn", "La", "La", "La", "Zn", "Zn", "Zn", "La", "La", "La"], "cartesian_positions_angstrom": [[-0.56, 1.092, -14.533], [-5.756, 1.082, -14.534], [-3.156, 4.001, -14.448], [-3.164, 1.232, -12.599], [-5.876, -1.624, -12.493], [-0.441, 3.827, -12.494], [-7.839, 2.676, -10.653], [-6.318, -0.048, -10.654], [-4.691, 2.725, -10.624], [-1.604, 2.728, -10.619], [-3.146, 0.067, -10.5], [-6.256, 1.765, -9.897], [-0.038, 1.767, -9.896], [-4.688, -0.886, -9.829], [-1.604, 4.565, -9.825], [-3.146, 1.89, -9.744], [-6.283, 1.807, -7.942], [-0.008, 1.807, -7.942], [-4.72, -0.909, -7.903], [-1.57, 4.54, -7.901], [-3.145, 1.83, -7.846], [-6.301, -0.003, -7.329], [-7.853, 2.722, -7.328], [-3.146, -0.002, -7.294], [-4.734, 2.726, -7.296], [-1.557, 2.726, -7.295], [-6.295, 0.001, -5.449], [-3.147, -0.002, -5.426], [-4.726, 2.726, -5.427], [0.002, 0.001, -5.448], [-1.567, 2.726, -5.426], [-7.86, -0.91, -4.754], [-4.724, -0.905, -4.753], [-6.296, 1.813, -4.754], [-1.569, 4.543, -4.753], [-3.146, 1.82, -4.754], [-7.864, -0.908, -2.798], [-4.718, -0.908, -2.798], [-6.291, 1.816, -2.798], [-1.573, 4.54, -2.798], [-3.145, 1.816, -2.798], [-6.291, 0.0, -2.226], [-3.145, 0.0, -2.226], [-4.718, 2.724, -2.226], [0.0, 0.0, -2.226], [-1.573, 2.724, -2.226], [-6.291, 0.0, -0.334], [-3.145, 0.0, -0.334], [-4.718, 2.724, -0.334], [0.0, 0.0, -0.334], [-1.573, 2.724, -0.334], [-7.864, -0.908, 0.334], [-4.718, -0.908, 0.334], [-6.291, 1.816, 0.334], [-1.573, 4.54, 0.334], [-3.145, 1.816, 0.334], [-7.864, -0.908, 2.3], [-4.718, -0.908, 2.3], [-6.291, 1.816, 2.3], [-1.573, 4.54, 2.3], [-3.145, 1.816, 2.3], [-6.291, 0.0, 2.872], [-3.145, 0.0, 2.872], [-4.718, 2.724, 2.872], [0.0, 0.0, 2.872], [-1.573, 2.724, 2.872], [-6.293, 0.041, 4.804], [-3.175, -0.021, 4.842], [-4.793, 2.725, 4.774], [0.071, 0.003, 4.774], [-1.546, 2.703, 4.837], [-7.783, -0.944, 5.426], [-4.805, -0.946, 5.424], [-6.293, 1.804, 5.592], [-1.502, 4.578, 5.264], [-3.216, 1.858, 5.263], [-3.148, 0.0, 7.288], [-1.573, 2.725, 7.305], [-3.15, 1.818, 7.255], [-1.569, 4.542, 7.256], [0.0, 1.811, 7.468], [-4.719, -0.912, 7.466], [-4.586, 2.71, 8.129], [-0.133, -0.014, 8.132], [-6.291, 1.838, 7.628], [-6.29, -0.027, 8.211], [-0.654, 0.001, 9.917], [-4.062, 2.727, 9.914], [-3.819, -0.505, 10.57], [-0.882, 2.218, 10.579], [-6.288, -0.167, 10.071], [-6.285, 2.271, 10.828], [-1.109, -0.423, 12.842], [-3.575, 2.297, 12.84], [-6.27, -0.395, 12.838], [-6.274, 2.345, 14.693], [-3.677, -0.412, 14.613], [-1.006, 2.312, 14.615], [-6.273, -0.326, 16.489], [-3.597, 2.311, 16.505], [-1.085, -0.416, 16.505], [-6.279, 2.385, 18.274], [-3.688, -0.408, 18.331], [-1.005, 2.314, 18.331]]}, "structure_relaxed_in_r2scan": {"lattice_angstrom": [[0.0, 5.448, 0.0], [-7.864, -2.724, 0.0], [-3.126, 1.099, 34.864]], "species": ["Zn", "Zn", "Zn", "La", "La", "La", "N", "N", "N", "N", "N", "Ga", "Ga", "Ga", "Ga", "Ga", "N", "N", "N", "N", "N", "Al", "Al", "Al", "Al", "Al", "N", "N", "N", "N", "N", "Ga", "Ga", "Ga", "Ga", "Ga", "N", "N", "N", "N", "N", "Al", "Al", "Al", "Al", "Al", "N", "N", "N", "N", "N", "Ga", "Ga", "Ga", "Ga", "Ga", "N", "N", "N", "N", "N", "Al", "Al", "Al", "Al", "Al", "N", "N", "N", "N", "N", "Ga", "Ga", "Ga", "Ga", "Ga", "Al", "Al", "N", "N", "N", "N", "Al", "Al", "N", "Al", "N", "N", "La", "La", "N", "La", "Zn", "Zn", "Zn", "La", "La", "La", "Zn", "Zn", "Zn", "La", "La", "La"], "cartesian_positions_angstrom": [[-0.542, 1.136, -14.541], [-5.77, 1.119, -14.538], [-3.156, 3.95, -14.494], [-3.163, 1.21, -12.665], [-5.836, -1.599, -12.567], [-0.478, 3.849, -12.578], [-7.847, 2.673, -10.602], [-6.307, -0.052, -10.599], [-4.699, 2.735, -10.579], [-1.592, 2.737, -10.578], [-3.145, 0.072, -10.486], [-6.265, 1.771, -9.91], [-0.028, 1.771, -9.909], [-4.69, -0.886, -9.836], [-1.599, 4.564, -9.836], [-3.145, 1.887, -9.768], [-6.284, 1.807, -7.913], [-0.006, 1.806, -7.912], [-4.716, -0.908, -7.881], [-1.575, 4.539, -7.88], [-3.146, 1.832, -7.84], [-6.3, -0.003, -7.337], [-7.855, 2.72, -7.336], [-3.145, 0.002, -7.306], [-4.733, 2.725, -7.307], [-1.558, 2.724, -7.307], [-6.295, -0.002, -5.433], [-3.145, 0.0, -5.413], [-4.724, 2.726, -5.414], [0.004, -0.002, -5.432], [-1.567, 2.726, -5.414], [-7.861, -0.913, -4.764], [-4.722, -0.906, -4.763], [-6.294, 1.811, -4.764], [-1.568, 4.542, -4.763], [-3.145, 1.82, -4.764], [-7.864, -0.908, -2.798], [-4.718, -0.908, -2.798], [-6.291, 1.816, -2.798], [-1.573, 4.54, -2.798], [-3.145, 1.816, -2.798], [-6.291, 0.0, -2.226], [-3.145, 0.0, -2.226], [-4.718, 2.724, -2.226], [0.0, 0.0, -2.226], [-1.573, 2.724, -2.226], [-6.291, 0.0, -0.334], [-3.145, 0.0, -0.334], [-4.718, 2.724, -0.334], [0.0, 0.0, -0.334], [-1.573, 2.724, -0.334], [-7.864, -0.908, 0.334], [-4.718, -0.908, 0.334], [-6.291, 1.816, 0.334], [-1.573, 4.54, 0.334], [-3.145, 1.816, 0.334], [-7.864, -0.908, 2.3], [-4.718, -0.908, 2.3], [-6.291, 1.816, 2.3], [-1.573, 4.54, 2.3], [-3.145, 1.816, 2.3], [-6.291, 0.0, 2.872], [-3.145, 0.0, 2.872], [-4.718, 2.724, 2.872], [0.0, 0.0, 2.872], [-1.573, 2.724, 2.872], [-6.29, 0.025, 4.792], [-3.16, -0.01, 4.76], [-4.75, 2.728, 4.773], [0.034, 0.004, 4.773], [-1.557, 2.713, 4.758], [-7.835, -0.915, 5.451], [-4.747, -0.916, 5.449], [-6.29, 1.819, 5.554], [-1.549, 4.55, 5.348], [-3.166, 1.828, 5.35], [-3.124, 0.009, 7.718], [-1.593, 2.735, 7.738], [-3.143, 1.812, 7.293], [-1.573, 4.535, 7.289], [0.004, 1.813, 7.422], [-4.722, -0.911, 7.424], [-4.623, 2.719, 8.111], [-0.096, -0.004, 8.111], [-6.291, 1.833, 7.568], [-6.292, -0.029, 8.169], [-0.53, 0.001, 9.917], [-4.19, 2.725, 9.918], [-3.932, -0.602, 10.74], [-0.787, 2.121, 10.745], [-6.291, -0.138, 10.033], [-6.292, 2.13, 10.889], [-1.126, -0.477, 13.077], [-3.578, 2.28, 13.083], [-6.281, -0.516, 13.135], [-6.282, 2.226, 14.879], [-3.697, -0.459, 14.764], [-1.001, 2.255, 14.768], [-6.28, -0.457, 16.659], [-3.6, 2.254, 16.614], [-1.099, -0.466, 16.6], [-6.274, 2.274, 18.466], [-3.681, -0.473, 18.503], [-1.017, 2.238, 18.504]]}}], "notes_on_the_results": {"notes": ["the search could add or remove atoms at the chemical potentials given, as if from a reservoir, and the interface energy includes what that gained; had the two crystals been their only source, with pure elements left over or the alloy's proportions shifted, the same cells would give 0.78 J/m², or less if those elements reacted in turn"]}, "run_times": ["structure search with the learned potential PET-MAD, 2 runs (66 to 104 atoms): 401 to 580 s each on 16 vCPUs (AMD EPYC).", "r²SCAN relaxation in our DFT code (104 atoms): 172 s on 16 vCPUs (Intel Xeon).", "r²SCAN single point in our DFT code (104 atoms): 541 s on 16 vCPUs (Intel Xeon)."]}